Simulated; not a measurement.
{"formula": "Y4ScAg", "space_group": "P4/mmm", "property": "Bader charges", "method": {"name": "r²SCAN, with Bader's analysis of an all-electron density by linearised augmented plane waves (LAPW), on the structure that was relaxed by PAW", "program": "The DFT code, after a first analysis in the DFT code", "known_error": "LAPW is used since a first analysis by PAW showed a very flat density between the atoms. There a small change of the density can create, remove or multiply the electrons outside the atoms, and the DFT code warns that even a small error or strain can change an atom's charge by over 1 e. We give no figure for LAPW's own error, and these values are for one functional, one volume and one k-mesh, and for its default basis. A larger basis can still change or remove a faint maximum."}, "notes": ["Sites are numbered by element in the order of the structure's list, and are given only where an element's atoms differ by 0.05 e or more.", "A Bader charge is not an oxidation state: in a salt it's usually smaller, and in an alloy it also counts how the atoms share the space.", "Our own script averages the atoms' charges, and gives any maximum of the density on a bond between two like atoms of a non-metal or metalloid to those atoms.", "Electrons between the atoms, as in an electride, count as an atom's unless the density has a maximum there.", "The remaining notes are on the crystal's structure and ground state.", "r²SCAN can give a metal moments that are too large, or that the real one lacks, and can choose the wrong order."], "values": {"mean_charges_e": {"Y": 0.7, "Sc": -0.66, "Ag": -1.75}, "charges_of_unlike_sites_e": {"Y1": 0.91, "Y2": 0.49}, "mean_basin_volumes_Å3": {"Y": 25.6, "Sc": 34.3, "Ag": 33.0}, "electrons_outside_the_atoms_per_formula_unit": 0.39}, "structure": {"cell": {"a": 3.637, "c": 13.104}, "sites": [["Y", "2g", 0, 0, 0.3614], ["Y", "2h", 0.5, 0.5, 0.1737], ["Sc", "1a", 0, 0, 0], ["Ag", "1d", 0.5, 0.5, 0.5]], "relaxed_in": "r²SCAN", "starting_structure": "a calculated one from the Alexandria database"}, "ground_state": {"method": "r²SCAN", "program": "dft", "energy_above_hull_meV_per_atom": 55, "magnetic_order": "ferrimagnetic"}, "notes_on_the_results": {"notes": ["The density has maxima away from the nuclei, whose 0.39 electrons per formula unit belong to no atom.", "Those maxima are faint: on the way to a nearby nucleus the density falls by at most 0.24%. The charges of a formula unit's atoms add up to the electrons outside the atoms, and so depend on them too.", "No other run in this record confirms LAPW's figures.", "The LAPW run was spin-polarised, and its cell of 6 atoms ended with an absolute magnetisation of 4.05 μB, for the first analysis's 4.04.", "The basins leave out 2% of the cell, where the density is under 0.001 electrons per bohr³ or belongs to no atom."]}, "run_times": {"this_property": ["r²SCAN single point with Bader charges (6 atoms, 512 k-points, spin-polarised): 79 s on 4 vCPUs (AMD EPYC).", "r²SCAN all-electron LAPW single point with Bader charges (6 atoms, 512 k-points, spin-polarised): 2.0 min on 4 vCPUs (Intel Xeon).", "Together these used 13 vCPU-minutes."]}}